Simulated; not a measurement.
{"title": "Diffusion of Os through CsCl-type RuSi, by Si vacancies", "series": ["Guests in CsCl-type RuSi, on the Si site", "Os in silicides, on a non-metal's site"], "method": "Plane-wave PAW DFT in our DFT code, in a neutral periodic cell of the ideal crystal, of fixed size, at 0 K, with no zero-point energy or spin–orbit coupling. The learned potential PET-OMat-S 1.0 proposed starting structures, and gives none of the values. r²SCAN relaxed them with quicker settings: a 2×2×2 k-mesh, a smearing of 0.2 eV, coarser grids, larger cores for a host's late metals, and plane waves that fade out around 390 eV. r²SCAN's energies are single points at those structures, on a 6×6×6 mesh (interpolated from a coarser one) with that cutoff at 570 eV and a search for lower electronic and magnetic states, and are extrapolated from a smearing of 0.1 eV to none. PBEsol, RPBE and optB86b-vdW gave single points on the coarse mesh, with spin only where r²SCAN has moments and with those structures stretched to each one's own lattice, and take r²SCAN's correction for the mesh.", "search": "The potential found 14 forms and tried 57 paths between them. r²SCAN then made 13 relaxations, screened the saddles that could matter by single points, and made 8 climbing-image elastic bands, from bent starts. No saddle's vibrations were calculated. The search allows one vacancy, within 5.3 Å of the guest, and at most one host atom on a wrong site, so it leaves out clusters of vacancies. This is diffusion through the perfect lattice, while in a real film grain boundaries are often much faster.", "definitions": "The migration barrier is the highest saddle of the lowest path found on which the guest can travel without end, over the defect's lowest form. The pair has to travel as a whole, so the vacancy must also get round the guest, or leave it and come back. A binding energy is positive where the two attract. The activation energies are the highest saddle over the lone guest on its site, with and without the cost of making the vacancy, and hold at low temperature while few guests are paired. But where a vacancy costs less than the binding energy, most guests on these sites are paired in equilibrium, so the one with equilibrium vacancies counts from the pair, and equals the migration barrier. Clusters aren't allowed for. A guest that prefers another sort of site has to pay that difference too. A removed host atom goes to a reservoir at either of two limits. Each is where the host meets that pure element (hexagonal close-packed Ru; diamond-cubic Si) or, if that comes first, where the other element's vacancies cost nothing. Each method has its own limits, which are named as in r²SCAN. These are outer bounds, which ignore antisites, the host's other compounds and any that the guest would form. A relaxation volume is by how much the defect would swell a free crystal, and directions are on the conventional cell's three axes.", "known_errors": "Against measurements, the main method's activation energies with equilibrium vacancies, taken at a pure element's chemical potential or midway between the two and not at these records' narrower limits, were 51% off on average (2.25 eV, and at worst 101% too high, for Mo in MoSi₂) for 10 cases in TiC, ZrC, NbC, NiAl, MoSi₂, TiSi₂, CoSi₂ and TiN, and 9 were too high. That misses our mark for the values. The other functionals erred alike. The cell's size and the search's limits explain a part. The rest, which wasn't tested, is probably that real samples are off stoichiometry, and diffuse by clusters of defects or along boundaries. So diffusion in a real film may be many decades faster. The barrier wasn't checked apart from the other terms. In tests, a final mesh 1.6 times as dense moved 9 barriers by 0.01 eV on average (0.4% of their size, and 0.03 eV at most), and 21 vacancies' formation energies by 0.03 eV on average (1.4% of their size, and 0.13 eV at most). Cells of twice the size moved 14 barriers by 0.09 eV on average (3.0% of their size, and 0.39 eV at most), and 12 vacancies' formation energies by 0.07 eV on average (2.3% of their size, and 0.29 eV at most). VASP in our DFT code's place moved 7 barriers by 0.01 eV on average (0.3% of their size, and 0.02 eV at most), and 4 vacancies' formation energies by 0.01 eV on average (0.3% of their size, and 0.02 eV at most). The search can miss a lower path or form. Of 53 routes that a test searched again, twice as hard and with other potentials, 4 ended with a saddle or a resting form over 0.1 eV lower, and 2 with one that much higher, by up to 23% of the barrier. Binding energies are less sure in proportion. The denser mesh moved 7 of them by 0.03 eV on average (9% of their size, and 0.06 eV at most), and the larger cells moved 10 by 0.04 eV (10%, and 0.14 eV at most).", "doubts": ["Some of these results are doubtful; see the notes after them."], "host": {"name": "CsCl-type RuSi", "structure": "CsCl type", "space_group": "Pm-3m (221)", "r²SCAN lattice constants, Å": [2.914, 2.914, 2.914], "r²SCAN bulk modulus, GPa": 279, "supercell": "108 sites, at least 12.36 Å from their images", "formation energy, eV per atom": {"r²SCAN": -0.65, "PBEsol": -0.71, "RPBE": -0.6, "optB86b-vdW": -0.59}, "r²SCAN mean Bader charges, e": {"Ru": -0.78, "Si": 0.78}, "r²SCAN chemical potentials, in eV from the pure elements'": {"Si-rich": {"Ru": -1.3, "Si": 0.0}}}, "values": {"migration barrier, eV": {"PBEsol": 1.95, "RPBE": 1.77, "optB86b-vdW": 1.78}, "vacancy's formation energy, eV": {"against pure Si": {"PBEsol": 0.92, "RPBE": 0.47, "optB86b-vdW": 0.6}, "Ru-rich (where Si vacancies cost nothing)": {"r²SCAN": 0.0, "PBEsol": 0.0, "RPBE": 0.0, "optB86b-vdW": 0.0}, "Si-rich": {"PBEsol": 0.92, "RPBE": 0.47, "optB86b-vdW": 0.6}}, "activation energy with equilibrium vacancies, eV": {"Ru-rich (where Si vacancies cost nothing)": {"PBEsol": 1.95, "RPBE": 1.77, "optB86b-vdW": 1.78}, "Si-rich": {"PBEsol": 2.27, "RPBE": 1.77, "optB86b-vdW": 1.78}}, "r²SCAN binding energy of a pair 5.05 Å apart, partly with the quicker settings, eV": 0.36, "the path's highest hop that moves the guest": {"in which": "the guest moves 1.92 Å", "its top over the lowest pair, eV": {"PBEsol": 1.95, "RPBE": 1.77, "optB86b-vdW": 1.78}}, "directions": "That barrier is for travel in all three dimensions."}, "rates": {"about": "Each is log₁₀ of a rate in s⁻¹, as ν exp(−E/kT) with that functional's energy. ν is 3.8 THz, the frequency in a sine-shaped well of the limiting hop's r²SCAN height, length and mass. That leaves out the entropy and the number of equivalent hops, which can add two or more decades, and an error of 0.1 eV is 0.75 decades at 400 °C.", "one pair's passages over the highest saddle": {"100 °C": {"r²SCAN": -16.1, "PBEsol": -13.7, "RPBE": -11.3, "optB86b-vdW": -11.4}, "400 °C": {"r²SCAN": -3.3, "PBEsol": -2.0, "RPBE": -0.7, "optB86b-vdW": -0.7}, "800 °C": {"r²SCAN": 2.6, "PBEsol": 3.4, "RPBE": 4.3, "optB86b-vdW": 4.2}}}, "the lowest form, in r²SCAN": {"form": "The guest is on a site of Ru, 0.02 Å from its centre. Empty or shared site: Si (2.5 Å from the guest). An atom of Ru (2.5 Å from the guest) stands on a site of Si.", "guest's nearest atoms' distances, Å": {"Si": [2.48, 2.48, 2.48, 2.51, 2.51, 2.51], "Ru": [2.53, 2.94, 2.94, 2.94, 2.97, 2.97, 2.97]}, "guest's Bader volume, Å³": 17.9, "guest's moment, μB": 0.0, "relaxation volume, Å³": -2.2, "atoms around the guest (x y z from it, Å)": "Si -1.46 -1.38 -1.45; Si 1.38 1.46 -1.45; Si -1.46 1.46 1.38; Si 1.47 -1.47 -1.41; Si -1.41 -1.47 1.47; Si 1.47 1.41 1.47; Ru 1.46 -1.46 1.46; Ru 0.04 -0.04 -2.94; Ru 0.04 2.94 0.04; Ru -2.94 -0.04 0.05; Ru 2.97 0.03 -0.03; Ru -0.03 -2.97 -0.03; Ru -0.03 0.03 2.97"}, "the highest saddle, in r²SCAN": {"on a hop in which": "the guest moves 1.92 Å", "guest's nearest atoms' distances, Å": {"Si": [2.4, 2.41, 2.47, 2.52, 3.09], "Ru": [2.53, 2.61, 2.65, 2.75]}, "guest's Bader charge, e": -0.89, "guest's Bader volume, Å³": 18.1, "guest's moment, μB": 0.0, "relaxation volume, Å³": 0.9, "atoms around the guest (x y z from it, Å)": "Si -0.69 -2.10 -0.91; Si -0.62 0.92 2.14; Si -0.42 -1.67 1.77; Si 2.23 0.85 -0.80; Ru -2.37 -0.64 0.63; Ru 1.92 0.53 1.69; Ru 0.88 -0.60 -2.42; Ru 0.81 2.56 0.58; Si 2.24 -1.97 -0.83; Ru -2.09 2.29 0.60; Ru -2.10 -0.57 -2.31; Ru 0.83 2.35 -2.35"}, "path": {"about": "Energies here are r²SCAN's with the quicker settings, over form A, which is the lowest with the final ones. These hops can be repeated without end, and each round advances the guest by 3.36 Å along [1 -1 -1] on average.", "forms": {"A": {"energy, eV": 0.0, "form": "The guest is on a site of Ru, 0.02 Å from its centre. Empty or shared site: Si (2.5 Å from the guest). An atom of Ru (2.5 Å from the guest) stands on a site of Si."}, "B": {"energy, eV": -0.05, "form": "The guest is on a site of Ru, 0.09 Å from its centre. Empty or shared site: Si (2.6 Å from the guest). An atom of Ru (2.6 Å from the guest) stands on a site of Si."}, "C": {"energy, eV": 0.08, "form": "The guest is on a site of Ru, 0.08 Å from its centre. Empty or shared site: Si (2.6 Å from the guest). An atom of Ru (2.6 Å from the guest) stands on a site of Si."}, "D": {"energy, eV": 1.21, "form": "The guest is on a site of Si, 0.67 Å from its centre. Empty or shared site: Ru (1.9 Å from the guest). An atom of Ru (2.9 Å from the guest) stands on a site of Si."}, "E": {"energy, eV": 0.12, "form": "The guest is on a site of Si, 0.02 Å from its centre. Empty site: Si (4.1 Å from the guest)."}, "F": {"energy, eV": 0.15, "form": "The guest is on a site of Si, 0.08 Å from its centre. Empty site: Si (2.8 Å from the guest)."}}, "hops": [{"from": "B", "to": "C", "in which": "an atom of Si moves 2.74 Å", "top, eV": 1.55}, {"from": "C", "to": "B", "in which": "an atom of Si moves 2.74 Å", "top, eV": 1.55}, {"from": "B", "to": "D", "in which": "the guest moves 1.92 Å", "top, eV": 2.04}, {"from": "D", "to": "E", "in which": "an atom of Ru moves 1.91 Å", "top, eV": 2.01}, {"from": "E", "to": "F", "in which": "an atom of Si moves 2.74 Å", "top, eV": 1.68}, {"from": "F", "to": "E", "in which": "an atom of Si moves 2.74 Å", "top, eV": 1.68}, {"from": "E", "to": "D", "in which": "an atom of Ru moves 1.91 Å", "top, eV": 2.01}, {"from": "D", "to": "B", "in which": "the guest moves 1.92 Å", "top, eV": 2.04}]}, "notes_on_the_results": {"doubts": ["In r²SCAN the guest and a vacancy on the Si sites still attract by 0.36 eV when 5.05 Å apart. If that comes from the cell's size, that site's solution, binding and activation energies are off by up to as much.", "The host's atoms are arranged otherwise in the lowest pair than round the lone vacancy. The other methods take r²SCAN's choice for each, which may itself make their binding energies differ."]}, "run_times": ["r²SCAN relaxation of the perfect supercell, in our DFT code (108 atoms): 90 s on 16 vCPUs (Intel Xeon).", "r²SCAN single points at the full cutoff, on the fine mesh with a search for lower electronic states, and on the coarse mesh, in our DFT code, 10 runs (107 to 108 atoms): 37 to 98 s each on one H100.", "single points in PBEsol, RPBE, optB86b-vdW, in our DFT code, 4 runs (107 to 108 atoms): 10 to 106 s each on one H100.", "relaxations of a reference crystal or molecule in each functional, in our DFT code, 8 runs (2 to 8 atoms): 6 to 31 s each on 8 vCPUs (AMD EPYC, AMD EPYC 9755).", "a search for forms and paths with the learned potential PET-OMat-S 1.0, which only proposes structures (107 atoms): 323 s on 8 vCPUs (AMD EPYC).", "a stretch of the search for the lowest path, which is many r²SCAN relaxations and elastic bands, in our DFT code (107 atoms): 403 s on one H100.", "a search for single sites' forms with the learned potential PET-OMat-S 1.0, which only proposes structures, 2 runs (107 to 108 atoms): 48 to 144 s each on 4 vCPUs (AMD EPYC, Intel Xeon).", "r²SCAN relaxations of one site, in our DFT code, 2 runs (107 to 108 atoms): 81 to 517 s each on 8 vCPUs (AMD EPYC, AMD EPYC 9755)."]}